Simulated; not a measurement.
{"formula": "C8H17N3O4S2", "space_group": "P2_1", "property": "Bader charges", "method": {"name": "r²SCAN+rVV10, with Bader's analysis of the density", "program": "our DFT code", "known_error": "In our tests on over 100 crystals, our DFT code's and VASP's mean charges of an element differed by 0.01 e in the median, and by about 0.3 e at most, in perchlorates, where our DFT code's match a calculation with all the electrons."}, "notes": ["Sites are numbered by element in the order of the structure's list, and are given only where an element's atoms differ by 0.05 e or more.", "A Bader charge is not an oxidation state: in a salt it's usually smaller, and in an alloy it also counts how the atoms share the space.", "Our own script averages the atoms' charges, and gives any maximum of the density on a bond between two like atoms of a non-metal or metalloid to those atoms.", "The remaining notes are on the crystal's structure and ground state.", "In a crystal of molecules, the gap in r²SCAN+rVV10 was typically 35 to 45% narrower than by G₀W₀ in our tests."], "structure": {"cell": {"a": 5.944, "b": 13.812, "c": 7.747, "beta": 106.34}, "sites": [["C", "2a", 0.0695, 0, 0.2561], ["C", "2a", 0.0895, 0.4592, 0.6398], ["C", "2a", 0.0996, 0.1989, 0.8953], ["C", "2a", 0.124, 0.3997, 0.1946], ["C", "2a", 0.1695, 0.4519, 0.059], ["C", "2a", 0.1962, 0.9015, 0.0328], ["C", "2a", 0.237, 0.8185, 0.7617], ["C", "2a", 0.4034, 0.6328, 0.4824], ["H", "2a", -0.0241, 0.1501, 0.9311], ["H", "2a", 0.0414, 0.0776, 0.2324], ["H", "2a", 0.0197, 0.2322, 0.7652], ["H", "2a", 0.0449, 0.494, 0.5082], ["H", "2a", 0.0641, 0.3813, 0.6202], ["H", "2a", 0.1185, 0.7714, 0.6658], ["H", "2a", 0.1596, 0.2542, 0.9982], ["H", "2a", 0.2529, 0.9884, 0.3281], ["H", "2a", 0.2333, 0.3806, 0.3265], ["H", "2a", 0.2735, 0.4739, 0.7081], ["H", "2a", 0.2146, 0.6375, 0.4232], ["H", "2a", 0.3115, 0.8718, 0.6899], ["H", "2a", 0.3255, 0.4886, 0.0492], ["H", "2a", 0.37, 0.8865, 0.1171], ["H", "2a", 0.3738, 0.776, 0.8529], ["H", "2a", 0.4481, 0.6405, 0.6283], ["H", "2a", 0.4706, 0.5647, 0.4458], ["O", "2a", 0.2098, 0.2228, 0.5049], ["O", "2a", 0.2717, 0.0519, 0.7611], ["O", "2a", 0.424, 0.8173, 0.4168], ["O", "2a", 0.477, 0.1072, 0.0663], ["N", "2a", 0.0335, 0.9523, 0.0811], ["N", "2a", 0.1045, 0.8686, 0.8665], ["N", "2a", 0.4913, 0.7088, 0.1861], ["S", "2a", 0.3497, 0.1331, 0.8826], ["S", "2a", 0.4575, 0.2275, 0.6024]], "relaxed_in": "r²SCAN+rVV10", "starting_structure": "a measured one from the Crystallography Open Database"}, "values": {"mean_charges_e": {"C": 0.26, "H": 0.09, "O": -1.41, "N": -1.48, "S": 3.18}, "charges_of_unlike_sites_e": {"C1": 0.35, "C2": -0.02, "C3": -0.19, "C4": 0.4, "C5": 0.37, "C6": 1.12, "C7": 0.29, "C8": -0.2, "H1": 0.08, "H2": 0.07, "H3": 0.09, "H4": 0.06, "H5": 0.04, "H6": 0.12, "H7": 0.07, "H8": 0.07, "H9": 0.17, "H10": 0.02, "H11": 0.08, "H12": 0.09, "H13": 0.17, "H14": 0.2, "H15": 0.08, "H16": 0.11, "H17": 0.08, "N1": -1.34, "N2": -1.34, "N3": -1.75}, "mean_basin_volumes_Å3": {"C": 9.9, "H": 6.1, "O": 18.0, "N": 12.6, "S": 5.4}}, "ground_state": {"method": "r²SCAN+rVV10", "program": "our DFT code", "energy_above_hull_meV_per_atom": 205, "magnetic_order": "none"}, "notes_on_the_results": {"notes": ["The remaining notes are on the crystal's structure and ground state.", "Its volume ends 5% smaller than in the measured structure from which it began. The calculation leaves out thermal and zero-point expansion."]}, "run_times": {"this_property": ["Our DFT code, r²SCAN+rVV10 single point with Bader charges (68 atoms, 72 k-points): 44 s on 16 vCPUs (Intel Xeon)."]}}